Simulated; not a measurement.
{"formula": "RbCuZrSe3", "space_group": "Cmcm", "property": "cell", "units": {"volume": "Å³ per atom", "a": "Å", "b": "Å", "c": "Å"}, "notes": ["A calculated cell leaves out zero-point and thermal expansion, unless its method names them.", "The starting structure is a calculated one from the Alexandria database, with 12 atoms in the primitive cell.", "A method without structure_from relaxed the crystal itself. Its time sums all of its runs on this crystal, with any search of magnetic orders. A method with structure_from starts from that ground state, whose runs its time leaves out, and so does one with relaxed_again_from, which then relaxes the crystal by its own method. Runs on elements and free atoms, which many crystals share, are mostly left out too. Machines differ, so like runs' times can differ severalfold. K-points are counted before symmetry."], "calculated": {"the local density approximation": [{"method": "LDA", "program": "our DFT code", "values": {"volume": 23.48, "a": 3.814, "b": 14.8, "c": 9.984}, "vCPU_hours": 0.25, "longest_run": "Our DFT code, LDA single point (12 atoms, 320 k-points): 30 s on 4 vCPUs (Intel Xeon)"}], "GGAs": [{"method": "AM05", "program": "VASP 6.6.1", "values": {"volume": 25.15, "a": 3.872, "b": 15.447, "c": 10.092}}, {"method": "BLYP", "program": "our DFT code", "values": {"volume": 27.98, "a": 4.022, "b": 15.911, "c": 10.493}, "vCPU_hours": 0.19, "longest_run": "Our DFT code, BLYP relaxation (12 atoms, 81 k-points, 6 steps): 29 s on 4 vCPUs (Intel Xeon)"}, {"method": "PBE", "program": "VASP 6.6.1", "values": {"volume": 26.19, "a": 3.932, "b": 15.603, "c": 10.248}}, {"method": "PBE", "program": "our DFT code", "values": {"volume": 26.15, "a": 3.926, "b": 15.601, "c": 10.249}, "vCPU_hours": 0.15, "longest_run": "Our DFT code, PBE single point (12 atoms, 160 k-points): 16 s on 4 vCPUs (AMD EPYC)"}, {"method": "PBEsol", "program": "our DFT code", "values": {"volume": 24.57, "a": 3.853, "b": 15.181, "c": 10.08}, "vCPU_hours": 0.17, "longest_run": "Our DFT code, PBEsol relaxation (12 atoms, 81 k-points, 6 steps): 28 s on 4 vCPUs (Intel Xeon)"}, {"method": "PBEsol", "program": "VASP 6.6.1", "values": {"volume": 24.6, "a": 3.86, "b": 15.178, "c": 10.075}}, {"method": "revPBE", "program": "our DFT code", "values": {"volume": 27.28, "a": 3.965, "b": 15.974, "c": 10.337}, "vCPU_hours": 0.16, "longest_run": "Our DFT code, revPBE relaxation (12 atoms, 81 k-points, 6 steps): 30 s on 4 vCPUs (Intel Xeon)"}, {"method": "RPBE", "program": "our DFT code", "values": {"volume": 27.62, "a": 3.979, "b": 16.066, "c": 10.371}, "vCPU_hours": 0.17, "longest_run": "Our DFT code, RPBE relaxation (12 atoms, 81 k-points, 6 steps): 30 s on 4 vCPUs (Intel Xeon)"}], "GGAs with dispersion forces": [{"method": "BEEF-vdW", "program": "VASP 6.6.1", "values": {"volume": 26.59, "a": 3.956, "b": 15.642, "c": 10.314}}, {"method": "optB86b-vdW", "program": "VASP 6.6.1", "values": {"volume": 24.87, "a": 3.89, "b": 15.086, "c": 10.172}}, {"method": "optB88-vdW", "program": "VASP 6.6.1", "values": {"volume": 25.35, "a": 3.921, "b": 15.137, "c": 10.25}}, {"method": "PBE+D3", "program": "our DFT code", "values": {"volume": 24.51, "a": 3.861, "b": 15.06, "c": 10.116}, "vCPU_hours": 0.15, "longest_run": "Our DFT code, PBE+D3 single point with band energies (12 atoms, 80 k-points, bands at 99 k-points): 25 s on 4 vCPUs (Intel Xeon)"}, {"method": "rev-vdW-DF2", "program": "VASP 6.6.1", "values": {"volume": 24.97, "a": 3.896, "b": 15.102, "c": 10.185}}, {"method": "revPBE+D3", "program": "our DFT code", "values": {"volume": 24.14, "a": 3.833, "b": 15.001, "c": 10.077}, "vCPU_hours": 0.16, "longest_run": "Our DFT code, revPBE+D3 single point with band energies (12 atoms, 80 k-points, bands at 99 k-points): 26 s on 4 vCPUs (Intel Xeon)"}, {"method": "rVV10", "program": "VASP 6.6.1", "values": {"volume": 25.8, "a": 3.955, "b": 15.162, "c": 10.329}}, {"method": "vdW-DF-cx", "program": "VASP 6.6.1", "values": {"volume": 24.61, "a": 3.869, "b": 15.084, "c": 10.119}}, {"method": "vdW-DF2", "program": "VASP 6.6.1", "values": {"volume": 27.7, "a": 4.054, "b": 15.503, "c": 10.579}}, {"method": "vdW-DF3-opt2", "program": "VASP 6.6.1", "values": {"volume": 24.71, "a": 3.887, "b": 15.009, "c": 10.164}}], "meta-GGAs": [{"method": "LAK", "program": "VASP 6.6.1", "values": {"volume": 26.29, "a": 3.974, "b": 15.344, "c": 10.349}}, {"method": "MS2", "program": "VASP 6.6.1", "values": {"volume": 25.21, "a": 3.885, "b": 15.37, "c": 10.131}}, {"method": "revTPSS", "program": "VASP 6.6.1", "values": {"volume": 25.33, "a": 3.881, "b": 15.474, "c": 10.121}}, {"method": "r²SCAN", "program": "our DFT code", "values": {"volume": 25.56, "a": 3.913, "b": 15.323, "c": 10.232}, "vCPU_hours": 0.2, "longest_run": "Our DFT code, r²SCAN single point (12 atoms, 120 k-points): 20 s on 4 vCPUs (Intel Xeon)"}, {"method": "r²SCAN", "program": "VASP 6.6.1", "values": {"volume": 25.56, "a": 3.914, "b": 15.32, "c": 10.23}}, {"method": "r²SCAN", "program": "ABINIT 10.8.3", "values": {"volume": 25.64, "a": 3.915, "b": 15.358, "c": 10.233}}, {"method": "r²SCAN+D3", "program": "our DFT code", "values": {"volume": 24.8, "a": 3.886, "b": 15.052, "c": 10.175}, "vCPU_hours": 0.22, "longest_run": "Our DFT code, r²SCAN+D3 single point (12 atoms, 160 k-points): 28 s on 4 vCPUs (Intel Xeon)"}, {"method": "r²SCAN+D4", "program": "our DFT code", "values": {"volume": 25.16, "a": 3.899, "b": 15.181, "c": 10.202}, "vCPU_hours": 0.27, "longest_run": "Our DFT code, r²SCAN+D4 single point (12 atoms, 160 k-points): 28 s on 4 vCPUs (Intel Xeon)"}, {"method": "r²SCAN+rVV10", "program": "our DFT code", "values": {"volume": 24.88, "a": 3.891, "b": 15.067, "c": 10.187}, "vCPU_hours": 0.25, "longest_run": "Our DFT code, r²SCAN+rVV10 single point (12 atoms, 48 k-points, spin-polarised): 26 s on 4 vCPUs (Intel Xeon)"}], "hybrid functionals": [{"method": "B3LYP", "program": "our DFT code", "values": {"volume": 27.19, "a": 3.993, "b": 15.695, "c": 10.413}, "vCPU_hours": 3.6, "longest_run": "Our DFT code, B3LYP single point (12 atoms, 48 k-points): 2.9 min on 16 vCPUs (AMD EPYC)"}, {"method": "HSE06", "program": "our DFT code", "values": {"volume": 25.75, "a": 3.919, "b": 15.441, "c": 10.213}, "vCPU_hours": 3.4, "longest_run": "Our DFT code, HSE06 single point (12 atoms, 48 k-points, spin-polarised): 5.4 min on 16 vCPUs (AMD EPYC)"}, {"method": "HSE06+D3", "program": "our DFT code", "values": {"volume": 23.65, "a": 3.837, "b": 14.706, "c": 10.059}, "vCPU_hours": 4.3, "longest_run": "Our DFT code, HSE06+D3 single point (12 atoms, 48 k-points, spin-polarised): 6.2 min on 16 vCPUs (Intel Xeon)"}, {"method": "HSEsol", "program": "our DFT code", "values": {"volume": 24.68, "a": 3.872, "b": 15.142, "c": 10.1}, "vCPU_hours": 6.8, "longest_run": "Our DFT code, HSEsol relaxation (12 atoms, 48 k-points, 6 steps): 6.5 min on 16 vCPUs (AMD EPYC)"}, {"method": "PBE0", "program": "our DFT code", "values": {"volume": 25.7, "a": 3.914, "b": 15.424, "c": 10.216}, "vCPU_hours": 3.9, "longest_run": "Our DFT code, PBE0 single point (12 atoms, 48 k-points, spin-polarised): 6.5 min on 16 vCPUs (Intel Xeon)"}, {"method": "r²SCAN0", "program": "our DFT code", "values": {"volume": 25.44, "a": 3.91, "b": 15.282, "c": 10.217}, "vCPU_hours": 4.0, "longest_run": "Our DFT code, r²SCAN0 single point (12 atoms, 48 k-points, spin-polarised): 4.8 min on 16 vCPUs (AMD EPYC)"}, {"method": "r²SCANh", "program": "our DFT code", "values": {"volume": 25.51, "a": 3.913, "b": 15.305, "c": 10.22}, "vCPU_hours": 4.3, "longest_run": "Our DFT code, r²SCANh single point (12 atoms, 48 k-points, spin-polarised): 6.3 min on 16 vCPUs (Intel Xeon)"}]}, "without_a_value": [{"methods": ["SCAN in VASP"], "why": "Our set-up doesn't run it."}, {"methods": ["r²SCAN-L in VASP"], "why": "Our set-up doesn't run it."}, {"methods": ["OFR2 in VASP"], "why": "Our set-up doesn't run it."}]}